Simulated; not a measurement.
{"formula": "RbGdSe2", "space_group": "R-3m", "property": "electronic permittivity and Born charges", "method": {"name": "HSE06 perturbation theory, with the ions held, on the structure from r²SCAN+rVV10, in its magnetic order and averaged over that order's domains", "program": "dft", "known_error": "In our tests of HSE06 on 15 magnetic insulators, beside four in which it gave no value or didn't finish, the electronic permittivity was typically 6% from the measured one, and no crystal's mean error was much over 10%, except in two compounds of Eu, whose values were 20 and 51% too high."}, "notes": ["The indices and the reflectance, at normal incidence, hold well below the gap and above the vibrations, and the polarisability is by Clausius and Mossotti's relation. A single permittivity is a mean over directions, and the single index and the reflectance follow from the mean electronic permittivity. The principal indices are listed lowest first, and the birefringence is their spread.", "Tensors have x along a and y in the plane of a and b, and a Born tensor is that of the atom at its site's listed position, with a row for each direction of the field.", "The structure's stability wasn't tested in HSE06.", "The remaining notes are on the crystal's structure and ground state.", "The gap in r²SCAN+rVV10 is typically 20 to 30% too narrow, by our tests.", "r²SCAN+rVV10 can choose the wrong magnetic order, or give one to a crystal that really has none."], "caution": "Some of these results are doubtful; see the notes after them.", "values": {"electronic_permittivity": 4.88, "refractive_index": 2.21, "principal_refractive_indices": [2.035, 2.29, 2.29], "birefringence": 0.254, "reflectance_below_the_gap": 0.142, "electronic_polarisability_Å3_per_formula_unit": 16.6, "electronic_permittivity_tensor": [[5.24, 0, 0], [0, 5.24, 0], [0, 0, 4.14]], "born_charges_e": [{"site": "Rb", "mean": 1.3, "tensor": [[1.02, 0, 0], [0, 1.02, 0], [0, 0, 1.85]]}, {"site": "Gd", "mean": 3.47, "tensor": [[4.3, 0, 0], [0, 4.3, 0], [0, 0, 1.82]]}, {"site": "Se", "mean": -2.38, "tensor": [[-2.66, 0, 0], [0, -2.66, 0], [0, 0, -1.84]]}]}, "structure": {"cell": {"a": 4.242, "c": 23.685}, "sites": [["Rb", "3a", 0, 0, 0], ["Gd", "3b", 0, 0, 0.5], ["Se", "6c", 0, 0, 0.233]], "relaxed_in": "r²SCAN+rVV10", "starting_structure": "a measured one from the Crystallography Open Database"}, "ground_state": {"method": "r²SCAN+rVV10", "program": "dft", "energy_above_hull_meV_per_atom": 0, "magnetic_order": "antiferromagnetic"}, "notes_on_the_results": {"notes": ["Those differ slightly, which adds to the error of any difference between the runs, and can by itself fail a check.", "The field's first k-mesh was too coarse, so HSE06's response is from a finer one."]}, "run_times": {"this_property": ["HSE06 single point (8 atoms, 25 k-points, spin-polarised): 41 s on 16 vCPUs (Intel Xeon).", "HSE06 DFPT permittivity and Born charges with their ground state (8 atoms, 25 k-points, spin-polarised): 9.4 min on 32 vCPUs (Intel Xeon).", "PBEsol single point, 2 runs (8 atoms, spin-polarised): 7 s (36 k-points) and 20 s (160 k-points) on 4 vCPUs.", "PBEsol single point with band energies (8 atoms, 160 k-points, bands at 88 k-points, spin-polarised): 16 s on 16 vCPUs (Intel Xeon).", "PBEsol single point with band energies (8 atoms, 160 k-points, bands at 21 k-points, spin-polarised): 21 s on 4 vCPUs (Intel Xeon).", "PBEsol DFPT permittivity and Born charges with their ground state (8 atoms, 25 k-points, spin-polarised): 22 s on 16 vCPUs (AMD EPYC).", "PBEsol DFPT permittivity and Born charges with their ground state (8 atoms, 80 k-points, further k-points of its own for the field's response, spin-polarised): 41 s on 16 vCPUs (Intel Xeon).", "HSE06 DFPT permittivity and Born charges with their ground state (8 atoms, 80 k-points, further k-points of its own for the field's response, spin-polarised): 10 min on 32 vCPUs (Intel Xeon).", "Together these used 11 vCPU-hours."]}}